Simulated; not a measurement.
{"formula": "FeNbTe2", "space_group": "P2_1/c", "property": "Bader charges", "method": {"name": "r²SCAN+rVV10, with Bader's analysis of the density", "program": "our DFT code", "known_error": "In our tests on over 100 crystals, our DFT code's and VASP's mean charges of an element differed by 0.01 e in the median, and by about 0.3 e at most, in perchlorates, where our DFT code's match a calculation with all the electrons."}, "notes": ["A Bader charge is not an oxidation state: in a salt it's usually smaller, and in an alloy it also counts how the atoms share the space.", "Our own script averages the atoms' charges, and gives any maximum of the density on a bond between two like atoms of a non-metal or metalloid to those atoms.", "Electrons between the atoms, as in an electride, count as an atom's unless the density has a maximum there.", "The values leave out spin–orbit coupling.", "The remaining notes are on the crystal's structure and ground state.", "r²SCAN+rVV10 can give a metal moments that are too large, or that the real one lacks, and can choose the wrong order.", "r²SCAN puts the magnetic metals Cr, Fe and Co too low in energy beside many of their compounds, so this crystal's energy above the hull may be too high."], "caution": "The crystal's structure or ground state is in some doubt; see the notes after the results.", "values": {"mean_charges_e": {"Fe": 0.1, "Nb": 1.04, "Te": -0.57}, "mean_basin_volumes_Å3": {"Fe": 12.6, "Nb": 15.4, "Te": 33.6}}, "structure": {"cell": {"a": 7.404, "b": 6.357, "c": 8.1, "beta": 92.94}, "sites": [["Fe", "4e", 0.1066, 0.1394, 0.4933], ["Nb", "4e", 0.0216, 0.5277, 0.6913], ["Te", "4e", 0.2297, 0.7514, 0.9682], ["Te", "4e", 0.3092, 0.2394, 0.7534]], "relaxed_in": "r²SCAN+rVV10", "starting_structure": "a measured one from the Crystallography Open Database"}, "ground_state": {"method": "r²SCAN+rVV10", "program": "our DFT code", "energy_above_hull_meV_per_atom": 50, "magnetic_order": "ferrimagnetic", "kind_of_order_is_decided_in_this_method": false}, "notes_on_the_results": {"notes": ["The remaining notes are on the crystal's structure and ground state.", "The magnetic order is undecided, since the lowest states are too close to rank with confidence."]}, "run_times": {"this_property": ["Our DFT code, r²SCAN+rVV10 single point with Bader charges (16 atoms, 240 k-points, spin-polarised): 1.9 min on 16 vCPUs (AMD EPYC)."]}}